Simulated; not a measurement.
{"formula": "C12H14O4S3", "space_group": "P-1", "property": "electric field gradients and quadrupole couplings", "method": {"name": "r²SCAN+rVV10", "program": "dft", "known_error": "In our tests on 74 crystals, 83 quadrupole couplings of various elements lay typically 10% from the measured ones, and within 25% four times in five, though small ones can be far off."}, "notes": ["The gradients are for atoms at rest. Vzz is the tensor's principal value of largest size. A coupling is the size of eQVzz/h, for the isotope's tabulated quadrupole moment Q (Stone, IAEA, INDC(NDS)-0833, 2021). A site's number counts its element's sites in the structure's order.", "Our tests had no ²H. Where water or a CH₃, NH₃ or NH₄ group turns, a measured coupling is an average, and can be far smaller.", "The remaining notes are on the crystal's structure and ground state.", "In a crystal of molecules, the gap in r²SCAN+rVV10 was typically 35 to 45% narrower than by G₀W₀ in our tests."], "caution": "Some of these results are doubtful; see the notes after them.", "structure": {"cell": {"a": 7.171, "b": 8.544, "c": 11.456, "alpha": 83.34, "beta": 90.24, "gamma": 68.6}, "sites": [["C", "2i", 0.0379, 0.0314, 0.1547], ["C", "2i", 0.1648, 0.0228, 0.2631], ["C", "2i", 0.177, 0.293, 0.7253], ["C", "2i", 0.2112, 0.5493, 0.598], ["C", "2i", 0.2021, 0.1285, 0.7126], ["C", "2i", 0.2157, 0.3829, 0.6202], ["C", "2i", 0.2505, 0.6078, 0.4871], ["C", "2i", 0.266, 0.2794, 0.5281], ["C", "2i", 0.2944, 0.5052, 0.3963], ["C", "2i", 0.3047, 0.3395, 0.416], ["C", "2i", 0.3149, 0.3312, 0.9482], ["C", "2i", 0.4786, 0.3783, 0.8883], ["H", "2i", 0.0112, 0.1476, 0.0944], ["H", "2i", 0.0922, 0.1291, 0.3122], ["H", "2i", 0.1016, 0.9226, 0.1068], ["H", "2i", 0.1962, 0.9042, 0.3207], ["H", "2i", 0.1803, 0.6294, 0.6673], ["H", "2i", 0.2504, 0.7354, 0.4718], ["H", "2i", 0.2594, 0.4002, 0.0234], ["H", "2i", 0.3076, 0.0291, 0.2349], ["H", "2i", 0.3236, 0.5542, 0.3097], ["H", "2i", 0.3421, 0.2599, 0.3462], ["H", "2i", 0.3611, 0.1957, 0.9763], ["H", "2i", 0.426, 0.5123, 0.8532], ["H", "2i", 0.3967, 0.6492, 0.0482], ["H", "2i", 0.536, 0.3023, 0.8168], ["O", "2i", 0.0147, 0.5693, 0.8234], ["O", "2i", 0.0375, 0.6892, 0.0896], ["O", "2i", 0.3041, 0.8079, 0.7546], ["O", "2i", 0.3079, 0.9639, 0.9241], ["S", "2i", 0.0951, 0.3878, 0.8559], ["S", "2i", 0.2105, 0.9535, 0.8163], ["S", "2i", 0.2698, 0.0781, 0.5732]], "relaxed_in": "r²SCAN+rVV10", "starting_structure": "a measured one from the Crystallography Open Database"}, "values": {"sites": {"C1": {"Vzz_1e21_V_per_m2": 2.62, "asymmetry": 0.39}, "C2": {"Vzz_1e21_V_per_m2": 1.12, "asymmetry": 0.26}, "C3": {"Vzz_1e21_V_per_m2": -1.28, "asymmetry": 0.32}, "C4": {"Vzz_1e21_V_per_m2": 3.1, "asymmetry": 0.4}, "C5": {"Vzz_1e21_V_per_m2": 1.39, "asymmetry": 0.85}, "C6": {"Vzz_1e21_V_per_m2": 1.89, "asymmetry": 0.85}, "C7": {"Vzz_1e21_V_per_m2": 2.79, "asymmetry": 0.16}, "C8": {"Vzz_1e21_V_per_m2": -2.54, "asymmetry": 0.03}, "C9": {"Vzz_1e21_V_per_m2": 3.02, "asymmetry": 0.06}, "C10": {"Vzz_1e21_V_per_m2": 2.5, "asymmetry": 0.37}, "C11": {"Vzz_1e21_V_per_m2": 2.49, "asymmetry": 0.39}, "C12": {"Vzz_1e21_V_per_m2": 1.28, "asymmetry": 0.38}, "H1": {"Vzz_1e21_V_per_m2": 2.56, "asymmetry": 0.07, "isotope": "2H", "quadrupole_coupling_size_MHz": 0.177, "highest_NQR_line_MHz": 0.136}, "H2": {"Vzz_1e21_V_per_m2": 2.8, "asymmetry": 0.04, "isotope": "2H", "quadrupole_coupling_size_MHz": 0.193, "highest_NQR_line_MHz": 0.147}, "H3": {"Vzz_1e21_V_per_m2": 2.7, "asymmetry": 0.05, "isotope": "2H", "quadrupole_coupling_size_MHz": 0.187, "highest_NQR_line_MHz": 0.142}, "H4": {"Vzz_1e21_V_per_m2": 2.84, "asymmetry": 0.03, "isotope": "2H", "quadrupole_coupling_size_MHz": 0.196, "highest_NQR_line_MHz": 0.149}, "H5": {"Vzz_1e21_V_per_m2": 2.83, "asymmetry": 0.06, "isotope": "2H", "quadrupole_coupling_size_MHz": 0.196, "highest_NQR_line_MHz": 0.15}, "H6": {"Vzz_1e21_V_per_m2": 2.92, "asymmetry": 0.07, "isotope": "2H", "quadrupole_coupling_size_MHz": 0.202, "highest_NQR_line_MHz": 0.155}, "H7": {"Vzz_1e21_V_per_m2": 2.65, "asymmetry": 0.05, "isotope": "2H", "quadrupole_coupling_size_MHz": 0.183, "highest_NQR_line_MHz": 0.14}, "H8": {"Vzz_1e21_V_per_m2": 2.78, "asymmetry": 0.03, "isotope": "2H", "quadrupole_coupling_size_MHz": 0.192, "highest_NQR_line_MHz": 0.146}, "H9": {"Vzz_1e21_V_per_m2": 2.89, "asymmetry": 0.06, "isotope": "2H", "quadrupole_coupling_size_MHz": 0.2, "highest_NQR_line_MHz": 0.153}, "H10": {"Vzz_1e21_V_per_m2": 2.9, "asymmetry": 0.08, "isotope": "2H", "quadrupole_coupling_size_MHz": 0.2, "highest_NQR_line_MHz": 0.154}, "H11": {"Vzz_1e21_V_per_m2": 2.67, "asymmetry": 0.02, "isotope": "2H", "quadrupole_coupling_size_MHz": 0.185, "highest_NQR_line_MHz": 0.139}, "H12": {"Vzz_1e21_V_per_m2": 2.7, "asymmetry": 0.03, "isotope": "2H", "quadrupole_coupling_size_MHz": 0.187, "highest_NQR_line_MHz": 0.142}, "H13": {"Vzz_1e21_V_per_m2": 2.82, "asymmetry": 0.02, "isotope": "2H", "quadrupole_coupling_size_MHz": 0.195, "highest_NQR_line_MHz": 0.147}, "H14": {"Vzz_1e21_V_per_m2": 2.81, "asymmetry": 0.04, "isotope": "2H", "quadrupole_coupling_size_MHz": 0.194, "highest_NQR_line_MHz": 0.148}, "O1": {"Vzz_1e21_V_per_m2": 12.0, "asymmetry": 0.16, "Vzz_axis": "towards a neighbouring S", "isotope": "17O", "quadrupole_coupling_size_MHz": 7.46, "highest_NQR_line_MHz": 2.23}, "O2": {"Vzz_1e21_V_per_m2": 12.1, "asymmetry": 0.13, "Vzz_axis": "towards a neighbouring S", "isotope": "17O", "quadrupole_coupling_size_MHz": 7.51, "highest_NQR_line_MHz": 2.24}, "O3": {"Vzz_1e21_V_per_m2": 11.9, "asymmetry": 0.21, "Vzz_axis": "towards a neighbouring S", "isotope": "17O", "quadrupole_coupling_size_MHz": 7.4, "highest_NQR_line_MHz": 2.2}, "O4": {"Vzz_1e21_V_per_m2": 11.9, "asymmetry": 0.16, "Vzz_axis": "towards a neighbouring S", "isotope": "17O", "quadrupole_coupling_size_MHz": 7.39, "highest_NQR_line_MHz": 2.21}, "S1": {"Vzz_1e21_V_per_m2": -3.5, "asymmetry": 0.77, "isotope": "33S", "quadrupole_coupling_size_MHz": 5.87, "highest_NQR_line_MHz": 3.22}, "S2": {"Vzz_1e21_V_per_m2": 4.0, "asymmetry": 0.86, "isotope": "33S", "quadrupole_coupling_size_MHz": 6.71, "highest_NQR_line_MHz": 3.75}, "S3": {"Vzz_1e21_V_per_m2": 17.3, "asymmetry": 0.65, "isotope": "33S", "quadrupole_coupling_size_MHz": 29.1, "highest_NQR_line_MHz": 15.5}}}, "ground_state": {"method": "r²SCAN+rVV10", "program": "dft", "energy_above_hull_meV_per_atom": 204, "magnetic_order": "none"}, "notes_on_the_results": {"notes": ["By Löwdin's projections, O1's p orbital along the axis of Vzz holds 1.45 electrons, and the two across it 1.76 each on average; O2's p orbital along the axis of Vzz holds 1.45 electrons, and the two across it 1.76 each on average; O3's p orbital along the axis of Vzz holds 1.45 electrons, and the two across it 1.76 each on average. These counts move charge from anions to cations, so they compare only between sites with like neighbours, and to about 0.03 electron. In our tests such counts followed large changes of a gradient, but not always those of about 10%.", "Where the asymmetry is near 1, Vzz's sign and axis say little.", "The remaining notes are on the crystal's structure and ground state.", "Its volume ends 7% smaller than in the measured structure from which it began. The calculation leaves out thermal and zero-point expansion."]}, "run_times": {"this_property": ["r²SCAN+rVV10 single point with electric field gradients (66 atoms, 80 k-points): 32 s on 16 vCPUs (AMD EPYC).", "r²SCAN+rVV10 single point (66 atoms, 80 k-points): 60 s on 16 vCPUs (Intel Xeon).", "Together these used 25 vCPU-minutes."]}}